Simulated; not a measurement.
{"formula": "TlCuS2", "space_group": "I-42d", "property": "surface energy and work function", "of": {"face": "(1 1 0)", "termination": "S, with TlCu at 0.19 Å beneath it as cut"}, "method": {"name": "r²SCAN on a slab", "program": "dft", "known_error": "In our r²SCAN tests, work functions were 0.2 eV too low on average and up to 0.7 (37 faces of 16 crystals), and five elements' mean surface energies within 21% of measurement; compounds' are untested."}, "notes": ["The surface stress is rough: in our test on one face of a metal, it went from 0.8 to 1.9 N/m with the mesh and the thickness.", "The cut breaks 4.5 Cu–S (2.30 Å) and 4.5 Tl–S (2.60 Å) bonds per nm², for the two new faces together.", "The slab is bare and stoichiometric. A learned potential (PET-OMat) chose its cut and starting positions, from which r²SCAN relaxed it. A reconstruction may have been missed, and no other thickness was tried.", "The values leave out spin–orbit coupling.", "The remaining notes are on the crystal's structure and ground state.", "r²SCAN puts Cu's and Ag's filled d levels too high, so such a compound's gap is typically 0.6 to 1.1 eV too narrow, and can close."], "structure": {"cell": {"a": 5.626, "c": 11.261}, "sites": [["Tl", "4a", 0, 0, 0], ["Cu", "4b", 0, 0, 0.5], ["S", "8d", 0.2966, 0.25, 0.125]], "relaxed_in": "r²SCAN", "starting_structure": "a measured one from the Crystallography Open Database", "slab": {"atoms": 24, "thickness_A": 11.9, "surface_cell": {"a": 6.89, "b": 6.89, "gamma": 109.5}}}, "values": {"surface_energy_J_per_m2": 0.41, "work_function_eV": 4.99, "tensile_surface_stress_averaged_over_directions_N_per_m": 0.0, "outer_atoms_move_out_from_slab_middle_A": {"S": -0.04}}, "ground_state": {"method": "r²SCAN", "program": "dft", "energy_above_hull_meV_per_atom": 1, "magnetic_order": "none"}, "run_times": {"this_property": ["The learned potential PET-OMat, first guess at the structure, which DFT may not use (8 atoms): 9 s on 4 vCPUs (AMD EPYC).", "The learned potential PET-OMat, screening and relaxations of candidate slabs, 4 runs (at most 112 atoms): from 29 s (1 face) to 6.5 min (13 faces) on 16 vCPUs, summing to 9.2 min.", "r²SCAN relaxation in a fixed cell, 5 runs (cell with vacuum): from 43 s (24 atoms, 36 k-points, 5 steps) to 3.0 min (48 atoms, 21 k-points, 7 steps) on 16 vCPUs, summing to 10 min.", "r²SCAN single point, 7 runs: from 31 s (24 atoms, 64 k-points, cell with vacuum) to 3.7 min (48 atoms, 50 k-points, cell with vacuum) on 16 vCPUs, summing to 13 min.", "r²SCAN single point, 2 runs (8 atoms): 1.8 min (1,088 k-points) and 1.8 min (1,200 k-points) on 4 vCPUs (Intel Xeon).", "r²SCAN single point with band energies (48 atoms, 50 k-points, bands at 18 k-points, cell with vacuum): 1.7 min on 16 vCPUs (Intel Xeon).", "Together these used 9.4 vCPU-hours.", "These runs were for 5 cuts of its faces together."]}}